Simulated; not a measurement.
{"formula": "MnRuP", "space_group": "Pm", "property": "magnetic ground state among collinear orders", "method": {"name": "r²SCAN", "program": "dft", "known_error": "On metals of V to Ni other than oxides and halides in our tests, it told rightly whether a magnet has a net moment or is an antiferromagnet in 82 of 96, made strong magnets' net moments 14% too large on average, and gave moments to 13 of 22 that have no magnetic order. Its competing phases and elements may have used any of our builds. Put on one zero, their energies agreed within 0.13 meV per atom in nine of ten, but about one magnetic run in fifty ended in another state."}, "notes": ["The moments are spins alone, and a site's is that within a sphere whose radius is about 0.4 of its atom's shortest bond.", "A label such as Mn1 counts that element's sites, in the structure's order.", "Plain r²SCAN's moments in the antiferromagnetic metals that we tested were about right where the measured ones are large, but 1 to 2 μB too high where those are about 2 μB or less. Plain r²SCAN also gives moments, small or large, to many metals that have no magnetic order.", "r²SCAN's large moments on Mn made several metals' volumes over 5% too large in our tests."], "caution": "Some of these results are doubtful; see the notes after them.", "structure": {"cell": {"a": 5.997, "b": 3.521, "c": 6.057, "beta": 114.69}, "sites": [["Mn", "1a", 0, 0, 0], ["Mn", "1a", 0.2378, 0, 0.5279], ["Mn", "1a", 0.5046, 0, 0.2699], ["Ru", "1b", 0.3515, 0.5, 0.9181], ["Ru", "1b", 0.6326, 0.5, 0.6346], ["Ru", "1b", 0.8522, 0.5, 0.2844], ["P", "1a", 0.6012, 0, 0.9216], ["P", "1a", 0.9025, 0, 0.5929], ["P", "1b", 0.2358, 0.5, 0.2623]], "relaxed_in": "r²SCAN", "starting_structure": "a calculated one from the Open Quantum Materials Database"}, "values": {"magnetic_order": "antiferromagnetic", "kind_of_order_is_decided_in_this_method": true, "net_moment_μB_per_formula_unit": 0.0, "site_moments_μB": {"Mn1": [2.71, -2.71], "Mn3": [3.08, -3.08], "Mn2": [2.8, -2.8], "Ru3": [0.22, -0.22], "Ru1": [0.35, -0.35], "P3": [0.09, -0.09], "P1": [0.04, -0.04]}, "list_of_orders": [{"order": "the ground state's order (spins opposed in none of the Mn2–Mn3 pairs at 2.66 Å, none of the Mn1–Mn3 pairs at 2.77 Å, none of the Mn1–Mn1 pairs at 3.52 Å and all of the Mn1–Mn2 pairs at 3.69 Å)", "energy_meV_per_magnetic_atom": -109}, {"order": "spins opposed in all of the Mn2–Mn3 pairs at 2.66 Å, all of the Mn1–Mn3 pairs at 2.77 Å, none of the Mn1–Mn1 pairs at 3.52 Å and none of the Mn1–Mn2 pairs at 3.69 Å", "energy_meV_per_magnetic_atom": -40}, {"order": "spins opposed in none of the Mn2–Mn3 pairs at 2.66 Å, all of the Mn1–Mn3 pairs at 2.77 Å, none of the Mn1–Mn1 pairs at 3.52 Å and all of the Mn1–Mn2 pairs at 3.69 Å", "energy_meV_per_magnetic_atom": -19.0}, {"order": "parallel spins", "energy_meV_per_magnetic_atom": 0}]}, "ground_state": {"method": "r²SCAN", "program": "dft", "energy_above_hull_meV_per_atom": 250}, "notes_on_the_results": {"notes": ["By their coarse meshes of k-points, the list's energies can be several meV off. The list's structure is the one to which the ground state's order relaxed, which favours that order. Once they have relaxed too, others can lie far closer to it.", "The crystal's relaxation began in space group P-62m with 9 atoms in the primitive cell, and didn't keep that symmetry.", "The crystal lies 250 meV per atom above another structure of this formula, one built by analogy with a form of MnFeP, in space group Pnma.", "Spins are parallel out to 3.52 Å, and opposed in all of the Mn1–Mn2 pairs at 3.69 Å and in all of the Mn1–Mn3 pairs at 3.94 Å. The spins form (1 0 −1) layers 1.2 to 2.4 Å apart, three up and three down. In the usual hexagonal axes of the undistorted crystal, they are (100) layers.", "This is the lowest state found from 30 collinear starts. The list's distances and energies, per Mn, are from rougher runs with fewer k-points, on one structure close to the final one. With the two compared states relaxed and with the full k-points, this state lies 45 meV per Mn below parallel spins. The list leaves out further states."]}}